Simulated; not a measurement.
{"formula": "La6IrO12", "space_group": "R-3", "property": "surface energy and band edges", "of": {"face": "(0 0 0 1)", "termination": "3 O, with 3 O at 0.34 Å and 3 La at 0.88 Å beneath it as cut"}, "method": {"name": "r²SCAN on a slab, with HSE06 for the band edges that are marked so", "program": "dft", "known_error": "Magnets with a gap are untested, and on ten faces of other crystals ionisation energies were on average 0.8 eV too low in r²SCAN and 0.4 eV off in HSE06, and up to 1.7 and 1.1 too low."}, "notes": ["The slab was started in the crystal's magnetic order, and no other was tried at the face.", "The band edges are the crystal's own, and leave out the face's states in the gap.", "The moments are sizes, for each element's outermost atoms, however deep those lie. Each is within a sphere whose radius is about 0.4 of its atom's shortest bond, so a change in that bond at the face changes the value by that alone.", "The cut breaks 13.0 La–O (2.43 to 2.56 Å) bonds per nm², for the two new faces together.", "The slab's atoms weren't shaken in DFT, so any distortion that orders the orbitals at the face may have been missed. In our tests with a U on six faces whose ions have a choice of orbitals, shaking lowered two surface energies, by 12 and 23%.", "The slab is bare and stoichiometric. A learned potential (PET-OMat) chose its cut and starting positions, from which r²SCAN relaxed it, with its middle held. A reconstruction may have been missed.", "The remaining notes are on the crystal's structure and ground state.", "With spin–orbit coupling a gap in r²SCAN is usually too narrow, so it needn't be nearer the real one than the gap without.", "The magnetic orders were compared without spin–orbit coupling, which is strong on Ir, and can change which is lowest.", "r²SCAN can choose the wrong magnetic order, or give one to a crystal that really has none."], "caution": "The crystal's structure or ground state is in some doubt; see the notes after the results.", "structure": {"cell": {"a": 10.308, "c": 9.927}, "sites": [["La", "18f", 0.0478, 0.2557, 0.6489], ["Ir", "3a", 0, 0, 0], ["O", "18f", 0.0375, 0.228, 0.405], ["O", "18f", 0.0421, 0.1772, 0.8941]], "relaxed_in": "r²SCAN", "starting_structure": "a calculated one from the Alexandria database", "slab": {"atoms": 228, "thickness_A": 19.9, "surface_cell": {"a": 10.31, "b": 17.85, "gamma": 90.0}}}, "values": {"surface_energy_J_per_m2": 0.72, "ionisation_energy_eV": 5.35, "electron_affinity_eV": 4.18, "ionisation_energy_hse06_eV": 6.24, "electron_affinity_hse06_eV": 3.97, "gap_at_face_eV": 0.87, "filled_surface_states_above_valence_top_eV": 0.29, "tensile_surface_stress_averaged_over_directions_N_per_m": 1.3, "outer_atoms_move_out_from_slab_middle_A": {"O": -0.18}, "moment_within_spheres_of_topmost_atoms_μB": {"Ir": 1.13}, "their_moment_within_spheres_in_the_crystal_μB": {"Ir": 1.22}}, "ground_state": {"method": "r²SCAN", "program": "dft", "energy_above_hull_meV_per_atom": 0, "magnetic_order": "antiferromagnetic"}, "notes_on_the_results": {"notes": ["The values leave out spin–orbit coupling, which takes the crystal's gap from 1.16 to 0.97 eV, and can move both band edges.", "The remaining notes are on the crystal's structure and ground state.", "The ground state's band edges weren't searched for again with spin–orbit coupling, so its gap with that may be too wide.", "Without a U, the gap in r²SCAN of a compound with moments on an open d shell can be several times too narrow."]}, "run_times": {"this_property": ["The learned potential PET-OMat, first guess at the structure, which DFT may not use (38 atoms): 13 s on 4 vCPUs (AMD EPYC).", "The learned potential PET-OMat, screening and relaxations of candidate slabs, 4 runs: from 2.0 min (at most 96 atoms, 1 face) to 9.3 min (at most 200 atoms, 7 faces) on 16 vCPUs (AMD EPYC), summing to 17 min.", "r²SCAN relaxation in a fixed cell, 6 runs (spin-polarised, cell with vacuum): from 53 s (38 atoms, 9 k-points, 6 steps) to 3.5 min (76 atoms, 16 k-points, 5 steps) on 16 vCPUs (AMD EPYC), summing to 11 min.", "r²SCAN relaxation in a fixed cell (228 atoms, 6 k-points, spin-polarised, cell with vacuum, 6 steps): 6.3 min on 32 vCPUs (AMD EPYC).", "r²SCAN single point, 13 runs (spin-polarised): from 30 s (38 atoms, 9 k-points, cell with vacuum) to 8.0 min (228 atoms, 6 k-points, cell with vacuum) on 16 vCPUs (AMD EPYC), summing to 29 min.", "r²SCAN single point with band energies, 4 runs (spin-polarised): from 20 s (38 atoms, 18 k-points, bands at 1 k-point) to 18 min (228 atoms, 6 k-points, bands at 14 k-points, cell with vacuum) on 16 vCPUs (AMD EPYC), summing to 31 min.", "HSE06 single point with band energies (38 atoms, 18 k-points, bands at 5 k-points, spin-polarised): 82 s on 32 vCPUs (AMD EPYC).", "HSE06 single point, 2 runs (spin-polarised, cell with vacuum): 36 min (76 atoms, 3 k-points) and 11 h (152 atoms, 2 k-points) on 32 vCPUs.", "HSE06 single point (38 atoms, 9 k-points, spin-polarised, cell with vacuum): 46 min on 16 vCPUs (AMD EPYC).", "Together these used 423 vCPU-hours.", "These runs were for 3 cuts of its faces together."]}}